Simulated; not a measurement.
{"formula": "Sr2VO4", "space_group": "Pna2_1", "property": "surface energy and band edges", "of": {"face": "(1 0 1)", "terminations": ["SrO2, with Sr at 0.21 Å beneath it as cut", "SrO, with SrO at 0.16 Å and SrO at 0.79 Å beneath it as cut"]}, "method": {"name": "r²SCAN+U (U = 1 eV on V) on a slab, with HSE06 for the band edges that are marked so", "program": "dft"}, "notes": ["The cut parts a slightly buckled plane of atoms, and a face that ends in the whole plane can have very different values.", "The cut breaks 21.9 Sr–O (2.46 to 2.93 Å) and 1.0 V–O (2.37 Å) bonds per nm², for the two new faces together.", "The slab's two sides differ, so its energy and stress are their means, and any pair of numbers is in the order of the terminations.", "The slab is bare and stoichiometric. A learned potential (PET-OMat) chose its cut and starting positions, from which r²SCAN+U relaxed it, with its middle held.", "The remaining notes are on the crystal's structure and ground state.", "A crystal with this formula and space group has been made, but this one began from another, predicted structure, and needn't have the same arrangement of atoms.", "r²SCAN+U can choose the wrong magnetic order, or give one to a crystal that really has none.", "A U can give moments to a compound with one d electron that really has none, as it does the metal SrVO₃, and VO₂, whose ions really pair."], "caution": "Some of these results are doubtful; see the notes after them.", "structure": {"cell": {"a": 14.03, "b": 5.805, "c": 10.136}, "sites": [["Sr", "4a", 0.0494, 0.2311, 0], ["Sr", "4a", 0.1205, 0.1903, 0.357], ["Sr", "4a", 0.1302, 0.7291, 0.778], ["Sr", "4a", 0.205, 0.6918, 0.1333], ["V", "4a", 0.0283, 0.2755, 0.6471], ["V", "4a", 0.2227, 0.6973, 0.4886], ["O", "4a", 0.012, 0.0647, 0.7693], ["O", "4a", 0.0274, 0.4694, 0.2173], ["O", "4a", 0.046, 0.7836, 0.0046], ["O", "4a", 0.1222, 0.8639, 0.5362], ["O", "4a", 0.1385, 0.3852, 0.5846], ["O", "4a", 0.1992, 0.1398, 0.1315], ["O", "4a", 0.209, 0.4501, 0.9251], ["O", "4a", 0.2426, 0.5073, 0.3536]], "relaxed_in": "r²SCAN+U (U = 1 eV on V)", "starting_structure": "a calculated one from the Open Quantum Materials Database", "slab": {"atoms": 168, "thickness_A": 24.6, "surface_cell": {"a": 5.81, "b": 17.31, "gamma": 90.0}}}, "values": {"mean_surface_energy_J_per_m2": null, "ionisation_energy_eV": null, "electron_affinity_eV": null}, "ground_state": {"method": "r²SCAN+U", "program": "dft", "energy_above_hull_meV_per_atom": 8, "magnetic_order": "antiferromagnetic"}, "notes_on_the_results": {"notes": ["Those differ slightly, which adds to the error of any difference between the runs, and can by itself fail a check.", "The slab, or the cell that it's set against, may not have kept the crystal's state of spins and orbitals, since the slab has under a quarter of that cell's gap. So its figures are unreliable, and none is given as a value.", "In the slab's middle, the orbitals that have a U started from the crystal's own filling. Near its faces they went on from a thinner slab's, which had started from that too. The free atoms were slightly shaken. Some or all of the outer V ions ended in another filling than the crystal's. The outer ions' other fillings weren't searched, and one may lie lower.", "The remaining notes are on the crystal's structure and ground state.", "Another structure of this formula, a measured one (COD 1008477) in space group I4/mmm, lies 8 meV per atom below the crystal."], "on_the_method": {"known_error": "None applies, since it gives no value."}}, "run_times": {"this_property": ["The learned potential PET-OMat, first guess at the structure, which DFT may not use (56 atoms): 17 s on 4 vCPUs (AMD EPYC).", "The learned potential PET-OMat, screening and relaxations of candidate slabs, 7 runs: from 9 s (at most 96 atoms) to 15 min (at most 200 atoms, 11 faces) on 16 vCPUs (AMD EPYC), summing to 26 min.", "r²SCAN+U single point, 3 runs (168 atoms, spin-polarised, cell with vacuum): from 42 min to 72 min (both of those: 8 k-points) on 32 vCPUs, summing to 3.0 h.", "r²SCAN+U single point, 21 runs (spin-polarised): from 52 s (56 atoms, 24 k-points) to 18 min (112 atoms, 8 k-points, cell with vacuum) on 16 vCPUs (Intel Xeon), summing to 2.4 h.", "r²SCAN+U single point, 10 runs (spin-polarised, cell with vacuum): from 7.9 min (112 atoms, 40 k-points) to 69 min (168 atoms, 40 k-points) on 32 vCPUs, summing to 6.2 h.", "r²SCAN+U relaxation in a fixed cell, 12 runs (spin-polarised): from 1.8 min (56 atoms, 16 k-points, 6 steps) to 95 min (168 atoms, 8 k-points, cell with vacuum, 21 steps) on 16 vCPUs, summing to 4.6 h.", "r²SCAN+U relaxation in a fixed cell, 4 runs (spin-polarised): from 8.9 min (56 atoms, 320 k-points, 7 steps) to 65 min (168 atoms, 21 k-points, cell with vacuum, 9 steps) on 32 vCPUs, summing to 2.4 h.", "r²SCAN+U single point with band energies, 3 runs (spin-polarised): from 28 s (56 atoms, 8 k-points, bands at 1 k-point) to 31 min (168 atoms, 10 k-points, bands at 22 k-points, cell with vacuum) on 16 vCPUs (Intel Xeon), summing to 46 min.", "r²SCAN+U single point with band energies (168 atoms, 40 k-points, bands at 22 k-points, spin-polarised, cell with vacuum): 43 min on 32 vCPUs (Intel Xeon).", "HSE06 single point with band energies (56 atoms, 8 k-points, bands at 2 k-points, spin-polarised): 3.5 min on 32 vCPUs (Intel Xeon).", "HSE06 single point (56 atoms, 6 k-points, spin-polarised, cell with vacuum): 77 min on 16 vCPUs (Intel Xeon).", "HSE06 single point, 2 runs (112 atoms, spin-polarised, cell with vacuum): 4.3 h (6 k-points) and 7.8 h (8 k-points) on 32 vCPUs.", "HSE06 single point, with its SCF unconverged (112 atoms, 8 k-points, spin-polarised, cell with vacuum): 33 min on 32 vCPUs (AMD EPYC).", "r²SCAN+U single point, with its SCF unconverged (168 atoms, 8 k-points, spin-polarised, cell with vacuum): 93 min on 32 vCPUs (Intel Xeon).", "r²SCAN+U single point, out of memory, 2 runs (168 atoms, spin-polarised, cell with vacuum): 10 s (8 k-points) and 72 s (40 k-points) on 32 vCPUs.", "Together these used 1005 vCPU-hours.", "These runs were for 7 cuts of its faces together."]}}